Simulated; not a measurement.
{"formula": "C12H13ClO4", "space_group": "P-1", "property": "orbital make-up of the electronic states", "method": {"name": "r²SCAN+rVV10, with Löwdin's projections of the states", "program": "our DFT code", "known_error": "In our tests on 61 crystals, our DFT code and VASP agreed within 0.05 eV on a centre and 1 point on a share nine times in ten, but another choice of orbitals often changes a share by 10 to 60% of itself, and typically moves a centre by 0.1 eV, or by 0.3 for an early metal's d and 0.7 for a metal's p."}, "notes": ["Our DFT code projects the states on free atoms' orbitals, made orthogonal by Löwdin's method, and our own script averages over energy, so counts and shares are approximate.", "A shell's centre is the mean energy of the middle 80% of its filled states, over all its element's atoms, and its marks are the means around their 10% and 90% points. Its count includes its share of the bonds, so a formally empty shell has one too.", "What a shell has below the lowest energy that is counted, as in the 2s bands of N, O and F, is left out, so its count can be short.", "Energies are from the valence-band top, and states are counted down to −12 eV. A shell may have gaps between its marks, so its centre is a mean and needn't be a level. Weight in a distant band can pull a mark far out, and the centre too.", "The shares of the highest filled and the lowest empty state are means over any states that are degenerate with them. Those within 0.3 eV can differ, since a flatter band nearby can outweigh that state.", "The rest of the states lies in shells that aren't named, such as most elements' outer s, or in no orbital, as between the atoms.", "The remaining notes are on the crystal's structure and ground state.", "In a crystal of molecules, the gap in r²SCAN+rVV10 was typically 35 to 45% narrower than by G₀W₀ in our tests."], "structure": {"cell": {"a": 7.96, "b": 8.007, "c": 9.611, "alpha": 88.26, "beta": 83.85, "gamma": 67.91}, "sites": [["C", "2i", 0.0157, 0.3464, 0.3403], ["C", "2i", 0.0181, 0.7983, 0.5823], ["C", "2i", 0.0649, 0.6641, 0.2482], ["C", "2i", 0.0958, 0.3612, 0.7761], ["C", "2i", 0.1142, 0.522, 0.7348], ["C", "2i", 0.1757, 0.3769, 0.3612], ["C", "2i", 0.2019, 0.5322, 0.3143], ["C", "2i", 0.2423, 0.2211, 0.8425], ["C", "2i", 0.2424, 0.8472, 0.216], ["C", "2i", 0.2418, 0.6837, 0.8617], ["C", "2i", 0.3441, 0.0605, 0.7875], ["C", "2i", 0.4532, 0.2781, 0.4671], ["H", "2i", 0.0861, 0.1282, 0.4872], ["H", "2i", 0.1628, 0.6659, 0.9569], ["H", "2i", 0.1743, 0.8153, 0.8162], ["H", "2i", 0.2255, 0.9751, 0.1653], ["H", "2i", 0.2581, 0.856, 0.3267], ["H", "2i", 0.3246, 0.5527, 0.3314], ["H", "2i", 0.3179, 0.0262, 0.6859], ["H", "2i", 0.3617, 0.74, 0.1644], ["H", "2i", 0.3776, 0.6691, 0.8853], ["H", "2i", 0.4098, 0.3951, 0.5371], ["H", "2i", 0.4491, 0.9616, 0.842], ["H", "2i", 0.4683, 0.8426, 0.4786], ["H", "2i", 0.4629, 0.704, 0.6247], ["O", "2i", 0.0786, 0.8179, 0.2005], ["O", "2i", 0.1517, 0.8391, 0.5848], ["O", "2i", 0.2697, 0.5409, 0.7636], ["O", "2i", 0.2989, 0.2464, 0.4291], ["Cl", "2i", 0.2779, 0.278, 0.0099]], "relaxed_in": "r²SCAN+rVV10", "starting_structure": "a measured one from the Crystallography Open Database"}, "values": {"filled_shells": {"C 2p": {"electrons_per_atom": 2.7, "centre_eV": -5.32, "lower_mark_eV": -9.1, "upper_mark_eV": -1.2}, "H 1s": {"electrons_per_atom": 0.7, "centre_eV": -5.52, "lower_mark_eV": -9.3, "upper_mark_eV": -2.5}, "O 2p": {"electrons_per_atom": 4.2, "centre_eV": -4.25, "lower_mark_eV": -7.9, "upper_mark_eV": -0.6}, "Cl 3p": {"electrons_per_atom": 5.1, "centre_eV": -3.24, "lower_mark_eV": -6.7, "upper_mark_eV": -1.3}}, "shares_within_0.3_eV_of_the_valence_band_top_percent": {"O 2p": 47, "C 2p": 43, "H 1s": 5, "Cl 3p": 3, "the rest": 3}, "shares_within_0.3_eV_of_the_conduction_band_bottom_percent": {"C 2p": 69, "O 2p": 25, "H 1s": 1, "the rest": 4}, "shares_of_the_highest_filled_state_percent": {"O 2p": 47, "C 2p": 43, "H 1s": 6, "Cl 3p": 2, "the rest": 2}, "shares_of_the_lowest_empty_state_percent": {"C 2p": 68, "O 2p": 26, "H 1s": 1, "the rest": 5}}, "ground_state": {"method": "r²SCAN+rVV10", "program": "our DFT code", "energy_above_hull_meV_per_atom": 295, "magnetic_order": "none"}, "notes_on_the_results": {"notes": ["The remaining notes are on the crystal's structure and ground state.", "Its volume ends 6% smaller than in the measured structure from which it began. The calculation leaves out thermal and zero-point expansion."]}, "run_times": {"this_property": ["Our DFT code, r²SCAN+rVV10 single point with density of states (60 atoms, 48 k-points, 384-point k-mesh for the density of states): 2.2 min on 16 vCPUs (AMD EPYC)."]}}